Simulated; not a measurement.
{"formula": "YNi5P2", "space_group": "Immm", "property": "electric field gradients and quadrupole couplings", "method": {"name": "r²SCAN", "program": "our DFT code", "known_error": "In our tests on 74 crystals, none a known magnet or with a U, 83 quadrupole couplings lay typically 10% from the measured ones, but small ones can be far off, and in four salts with nearly degenerate d orbitals Fe's Mössbauer splittings were mostly 1.6 to 3 times too large."}, "notes": ["The gradients are for atoms at rest. Vzz is the tensor's principal value of largest size. A coupling is the size of eQVzz/h, for the isotope's tabulated quadrupole moment Q (Stone, IAEA, INDC(NDS)-0833, 2021). A site's number counts its element's sites in the structure's order.", "The gradients are those of the magnetic state, whose order, uneven filling of the orbitals or slight distortion can give a site a gradient or an asymmetry that the structure's symmetry forbids. Where it makes a site's atoms differ, the largest is given. An NQR line leaves out the hyperfine field of that order, which would split it."], "caution": "Some of these results are doubtful; see the notes after them.", "structure": {"cell": {"a": 3.649, "b": 6.403, "c": 8.728}, "sites": [["Y", "2a", 0, 0, 0], ["Ni", "2d", 0.5, 0, 0.5], ["Ni", "8l", 0, 0.1891, 0.3467], ["P", "4j", 0.5, 0, 0.2536]], "relaxed_in": "r²SCAN", "starting_structure": "a calculated one from the Alexandria database"}, "values": {"sites": {"Y": {"Vzz_1e21_V_per_m2": 2.59, "asymmetry": 0.58}, "Ni1": {"Vzz_1e21_V_per_m2": 0.19, "asymmetry": 0.36, "Vzz_axis": "along c (towards a neighbouring P)", "isotope": "61Ni", "quadrupole_coupling_size_MHz": 0.749, "highest_NQR_line_MHz": 0.383}, "Ni2": {"Vzz_1e21_V_per_m2": -1.84, "asymmetry": 0.72, "Vzz_axis": "along c", "isotope": "61Ni", "quadrupole_coupling_size_MHz": 7.22, "highest_NQR_line_MHz": 3.91}, "P": {"Vzz_1e21_V_per_m2": 2.18, "asymmetry": 0.47}}}, "ground_state": {"method": "r²SCAN", "program": "our DFT code", "energy_above_hull_meV_per_atom": 9, "magnetic_order": "ferromagnetic", "kind_of_order_is_decided_in_this_method": false}, "notes_on_the_results": {"notes": ["By Löwdin's projections, Ni1's d orbitals hold 8.88 electrons, and dxy + dx²−y² − (dxz + dyz)/2 − dz² is +0.16, with z along the axis of Vzz; Ni2's d orbitals hold 8.88 electrons, and dxy + dx²−y² − (dxz + dyz)/2 − dz² is −0.11, with z along the axis of Vzz. These counts move charge from anions to cations, so they compare only between sites with like neighbours, and to about 0.03 electron. A positive imbalance makes Vzz more positive, but uneven p orbitals, which aren't counted, often outweigh it.", "The gradient at Ni1 and Ni2 is less sure than the known error says. In our repeats of gradients over 0.3 × 10²¹ V/m² that passed our other checks, our DFT code's and VASP's sizes differed by over a quarter at 17 of 48 sites of Ni and 12 of 44 of Ir, against 4% of all others.", "At Y and P, a coarser mesh of k-points may change the gradient by up to a quarter, or by 0.04 × 10²¹ V/m² where it is small.", "The remaining notes are on the crystal's structure and ground state.", "The magnetic order is undecided, since the lowest states are too close to rank with confidence. DFT often gives a metal weak moments that the real one lacks, so this one's may not be real."]}, "run_times": {"this_property": ["Our DFT code, r²SCAN single point with electric field gradients, 2 runs (8 atoms, spin-polarised): 78 s (2,160 k-points) and 2.2 min (4,320 k-points) on 16 vCPUs (AMD EPYC).", "Our DFT code, r²SCAN single point (8 atoms, 864 k-points, spin-polarised): 32 s on 16 vCPUs (AMD EPYC).", "Together these used 65 vCPU-minutes."]}}